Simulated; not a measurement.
{"formula": "La4RuSn2", "space_group": "C2/m", "property": "Bader charges", "method": {"name": "r²SCAN, with Bader's analysis of the density", "program": "our DFT code", "known_error": "In our tests on over 100 crystals, our DFT code's and VASP's mean charges of an element differed by 0.01 e in the median, and by about 0.3 e at most, in perchlorates, where our DFT code's match a calculation with all the electrons."}, "notes": ["Sites are numbered by element in the order of the structure's list, and are given only where an element's atoms differ by 0.05 e or more.", "A Bader charge is not an oxidation state: in a salt it's usually smaller, and in an alloy it also counts how the atoms share the space.", "Our own script averages the atoms' charges, and gives any maximum of the density on a bond between two like atoms of a non-metal or metalloid to those atoms.", "Electrons between the atoms, as in an electride, count as an atom's unless the density has a maximum there.", "The values leave out spin–orbit coupling."], "structure": {"cell": {"a": 11.825, "b": 4.811, "c": 8.856, "beta": 120.77}, "sites": [["La", "4i", 0.0678, 0, 0.3434], ["La", "4i", 0.3283, 0, 0.9436], ["Ru", "2a", 0, 0, 0], ["Sn", "4i", 0.3561, 0, 0.3456]], "relaxed_in": "r²SCAN", "starting_structure": "a calculated one from the Alexandria database"}, "values": {"mean_charges_e": {"La": 1.2, "Ru": -1.82, "Sn": -1.49}, "charges_of_unlike_sites_e": {"La1": 1.28, "La2": 1.12}, "mean_basin_volumes_Å3": {"La": 26.3, "Ru": 31.3, "Sn": 40.1}}, "ground_state": {"method": "r²SCAN", "program": "our DFT code", "energy_above_hull_meV_per_atom": 51, "magnetic_order": "none"}, "run_times": {"this_property": ["Our DFT code, r²SCAN single point with Bader charges (7 atoms, 400 k-points): 48 s on 4 vCPUs (AMD EPYC)."]}}